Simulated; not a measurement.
{"formula": "Mn2FePt8", "space_group": "C2/m", "property": "Bader charges", "method": {"name": "r²SCAN, with Bader's analysis of the density", "program": "our DFT code", "known_error": "In our tests on over 100 crystals, our DFT code's and VASP's mean charges of an element differed by 0.01 e in the median, and by about 0.3 e at most, in perchlorates, where our DFT code's match a calculation with all the electrons."}, "notes": ["Sites are numbered by element in the order of the structure's list, and are given only where an element's atoms differ by 0.05 e or more.", "A Bader charge is not an oxidation state: in a salt it's usually smaller, and in an alloy it also counts how the atoms share the space.", "Our own script averages the atoms' charges, and gives any maximum of the density on a bond between two like atoms of a non-metal or metalloid to those atoms.", "Electrons between the atoms, as in an electride, count as an atom's unless the density has a maximum there.", "The values leave out spin–orbit coupling.", "The remaining notes are on the crystal's structure and ground state.", "r²SCAN puts the magnetic metals Cr, Fe and Co too low in energy beside many of their compounds, so one that has been made can seem unstable, most of all where that element is among its competing phases.", "r²SCAN can give a metal moments that are too large, or that the real one lacks, and can choose the wrong order."], "caution": "The crystal's structure or ground state is in some doubt; see the notes after the results.", "structure": {"cell": {"a": 14.006, "b": 3.929, "c": 6.194, "beta": 106.05}, "sites": [["Mn", "4i", 0.275, 0, 0.3579], ["Fe", "2a", 0, 0, 0], ["Pt", "4i", 0.0947, 0, 0.449], ["Pt", "4i", 0.18, 0, 0.9159], ["Pt", "4i", 0.3614, 0, 0.8121], ["Pt", "4i", 0.4546, 0, 0.2724]], "relaxed_in": "r²SCAN", "starting_structure": "a calculated one from the Alexandria database"}, "values": {"mean_charges_e": {"Mn": 1.05, "Fe": 1.01, "Pt": -0.39}, "charges_of_unlike_sites_e": {"Pt1": -0.43, "Pt2": -0.38, "Pt3": -0.45, "Pt4": -0.29}, "mean_basin_volumes_Å3": {"Mn": 9.9, "Fe": 9.7, "Pt": 16.8}}, "ground_state": {"method": "r²SCAN", "program": "our DFT code", "energy_above_hull_meV_per_atom": 74, "magnetic_order": "ferrimagnetic", "kind_of_order_is_decided_in_this_method": false}, "notes_on_the_results": {"notes": ["The remaining notes are on the crystal's structure and ground state.", "The magnetic order is undecided, since the lowest states are too close to rank with confidence.", "In its magnetic order, a distortion shifts atoms by up to 0.02 Å, which is averaged out in the structure that is given."]}, "run_times": {"this_property": ["Our DFT code, r²SCAN single point with Bader charges (11 atoms, 600 k-points, spin-polarised): 2.1 min on 16 vCPUs (AMD EPYC)."]}}